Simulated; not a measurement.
{"formula": "ScCrN2", "space_group": "R-3m", "property": "infrared spectrum", "method": {"name": "r²SCAN, from the harmonic vibrations at Γ and the Born charges, with those charges from Berry phases, and with the electronic permittivity in HSE06", "program": "dft", "known_error": "In our tests of r²SCAN on 200 measured infrared and Raman lines of 41 crystals, half of the frequencies were within 1.6% and nine in ten within 7%, soft ones worst, but no intensity was compared with a measurement; none of those tests was on a magnet."}, "notes": ["In our tests HSE06's electronic permittivity was 5% below the measured one in MnO, and 7 to 25% below PBEsol+U's in four oxides.", "By symmetry, the optical modes are A1g + Eg, seen in Raman spectra alone; and 2A2u + 2Eu, seen in infrared spectra alone.", "Only a few kinds of bond are examined in naming a mode's motion, so it may also stretch others.", "The magnetic order has less symmetry than the atoms, and the modes are averaged over its domains, so any splitting that it causes is left out.", "The lines are at their harmonic, transverse frequencies. Stability away from Γ wasn't calculated. Intensities are areas, averaged over directions and for a mole of the formula as it's written. A relative one has the largest as 100, and is null where symmetry forbids the line. Brackets give the direction of the field that is absorbed. Only the main shares of the kinetic energy are given.", "The remaining notes are on the crystal's structure and ground state.", "r²SCAN can choose the wrong magnetic order, or give one to a crystal that really has none."], "caution": "The crystal's structure or ground state is in some doubt; see the notes after the results.", "values": {"infrared_active_lines": 4, "strongest_line_cm-1": 490, "its_intensity_km_per_mol": 3888, "total_intensity_km_per_mol": 6161, "highest_polar_longitudinal_frequency_cm-1": 718, "lines": [{"frequency_cm-1": 222, "symmetry": "Eu (⊥ c)", "relative_intensity": 3, "raman_active": false, "kinetic_energy": "Sc 56%, Cr 44%"}, {"frequency_cm-1": 394, "symmetry": "A2u (∥ c)", "relative_intensity": 20, "raman_active": false, "kinetic_energy": "Sc 64%, Cr 28%"}, {"frequency_cm-1": 461, "symmetry": "A2u (∥ c)", "relative_intensity": 35, "raman_active": false, "kinetic_energy": "N 69%, Cr 30%", "motion": "stretches Cr–N"}, {"frequency_cm-1": 490, "symmetry": "Eu (⊥ c)", "relative_intensity": 100, "raman_active": false, "kinetic_energy": "N 77%", "motion": "stretches Cr–N and Sc–N"}, {"frequency_cm-1": 532, "symmetry": "Eg", "relative_intensity": null, "raman_active": true, "kinetic_energy": "N 100%", "motion": "stretches Cr–N and Sc–N"}, {"frequency_cm-1": 664, "symmetry": "A1g", "relative_intensity": null, "raman_active": true, "kinetic_energy": "N 100%", "motion": "stretches Sc–N and Cr–N"}]}, "structure": {"cell": {"a": 3.064, "c": 14.709}, "sites": [["Sc", "3a", 0, 0, 0], ["Cr", "3b", 0, 0, 0.5], ["N", "6c", 0, 0, 0.2449]], "relaxed_in": "r²SCAN", "starting_structure": "a calculated one from the Alexandria database"}, "ground_state": {"method": "r²SCAN", "program": "dft", "energy_above_hull_meV_per_atom": 0, "magnetic_order": "antiferromagnetic"}, "notes_on_the_results": {"notes": ["The Born charges, as means over directions and each element's atoms, are 4.42 for Sc, 2.19 for Cr and −3.31 for N. A line's dipole needn't follow from the mean Born charges, since their principal values run from 1.30 to 2.64 for Cr.", "The remaining notes are on the crystal's structure and ground state.", "A non-collinear magnetic order, of which none was calculated, is likely to be lower.", "In its magnetic order, a distortion shifts atoms by up to 0.04 Å, which is averaged out in the structure that is given.", "Without a U, the gap in r²SCAN of a compound with moments on an open d shell can be several times too narrow."]}, "run_times": {"this_property": ["r²SCAN finite-difference Γ-point phonons with their ground state (16 atoms, 5×5×5 k-mesh, spin-polarised): 2.8 min on 16 vCPUs (AMD EPYC).", "r²SCAN single point with Berry-phase polarisation, 13 runs (16 atoms, 180 k-points, spin-polarised): 7 to 42 s each on 16 vCPUs, summing to 5.2 min.", "HSE06 single point (16 atoms, 36 k-points, spin-polarised): 22 s on 16 vCPUs (AMD EPYC).", "HSE06 DFPT permittivity and Born charges with their ground state (16 atoms, 36 k-points, further k-points of its own for the field's response, spin-polarised): 30 min on 16 vCPUs (AMD EPYC).", "Together these used 10 vCPU-hours."]}}